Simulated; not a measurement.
{"formula": "Ba2YInO5", "space_group": "Cmc2_1", "property": "refractive index and optical absorption", "method": {"name": "r²SCAN by independent particles, moved to HSE06's gap, without excitons, local fields, phonons or spin–orbit coupling", "program": "dft", "known_error": "In our tests on 54 crystals with direct gaps over 1.2 eV, it missed the refractive index measured below the gap by 3% on average, while Abbe numbers were about a quarter too high, and absorption near the edge was often only half the measured."}, "notes": ["The remaining notes are on the crystal's structure and ground state.", "The gap in r²SCAN is typically 20 to 30% too narrow, by our tests."], "values": {"refractive_index_at_long_wavelengths": 1.96, "electronic_permittivity": 3.83, "refractive_index_at_589_nm": 2.0, "refractive_index_at_589_nm_by_polarisation": {"along a": 2.01, "along b": 2.02, "along c": 1.97}, "birefringence_at_long_wavelengths": 0.044, "birefringence_at_589_nm": 0.049, "abbe_number": 32, "onset_of_direct_absorption_at_1_per_μm_eV": 4.24, "onset_above_band_gap_eV": 0.2, "onset_of_direct_absorption_at_10_per_μm_eV": 5.14, "direct_absorption_at_589_nm_per_μm": 0, "efficiency_of_an_ideal_solar_cell_0.5_μm_thick_by_direct_absorption_percent": 0.0}, "structure": {"cell": {"a": 3.579, "b": 14.394, "c": 11.633}, "sites": [["Ba", "4a", 0, 0.1033, 0], ["Ba", "4a", 0, 0.1434, 0.3968], ["Y", "4a", 0, 0.2171, 0.6766], ["In", "4a", 0, 0.4766, 0.2319], ["O", "4a", 0, 0.055, 0.6467], ["O", "4a", 0, 0.2782, 0.0497], ["O", "4a", 0, 0.3186, 0.2963], ["O", "4a", 0, 0.3722, 0.6927], ["O", "4a", 0, 0.4912, 0.9044]], "relaxed_in": "r²SCAN", "starting_structure": "a calculated one from the Alexandria database"}, "ground_state": {"method": "r²SCAN", "program": "dft", "energy_above_hull_meV_per_atom": 41, "magnetic_order": "none"}, "notes_on_the_results": {"notes": ["Every transition is moved up by 0.96 eV, which makes the least direct gap 4.04 eV, as in HSE06. That is also its band gap.", "The transition across r²SCAN's least direct gap, at Γ, is weak: its Kane energy 2|p|²/m is 0.25 eV, as a mean over polarisations (0.00 along a, 0.00 along b and 0.76 along c). The first transition at that point whose mean Kane energy is 1 eV or more lies 0.17 eV higher.", "Some polarisation reaches 1 per μm at 4.21 eV, and at 4.33 eV all of them do, a spread of 0.11 eV. By axis, it is first reached at 4.33 eV along a, 4.21 eV along b and 4.27 eV along c.", "Up to 11 eV, the mean ε₂, smoothed, has a peak of 4.8 at 8.3 eV.", "The onsets share the error of HSE06's gap. In our tests on crystals other than halides to which it gave 4 to 6 eV, HSE06 missed 14 measured band gaps by 0.4 eV on average, nearly always too narrow, and 28 edges of absorption by as much, either way."]}, "run_times": {"this_property": ["HSE06 single point with band energies (18 atoms, 20 k-points, bands at 3 k-points): 26 s on 16 vCPUs (AMD EPYC).", "r²SCAN single point with independent-particle optics, 2 runs (18 atoms, 80 k-points): 48 s (1 k-point for the optics, 61 empty bands) and 12 min (91 empty bands) on 4 vCPUs (AMD EPYC).", "Together these used 60 vCPU-minutes."]}}